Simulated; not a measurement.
{"material": "amorphous Al₇₂Hf₁₂Zr₉Y₇ oxide", "family": "amorphous high-κ oxides", "design": {"base": "Al", "second": "Hf", "second_percent": 12, "third": "Y", "third_percent": 7, "fourth": "Zr", "fourth_percent": 9, "nitrogen": 0}, "nominal_atomic_percent": {"Al": 27.64, "Hf": 4.61, "O": 61.61, "Y": 2.69, "Zr": 3.45}, "method": "One cell of this glass, which learned potentials quenched from the melt and DFT then relaxed. One cell's values scatter about the glass's. Springs kept the hot anions from pairing. So fast a quench leaves more disorder than a real glass has, and the composition may really crystallise or unmix. VASP then calculated the cells in r²SCAN+rVV10 at one k-point, without spin. A learned potential proposes how the ions follow a strain or a field, and directions in which it slides are pinned. That can leave one cell's modulus a fifth too high. The moduli are Voigt's averages, an upper bound. Neighbours are counted within 1.32 times the cation's usual distance to its three nearest anions, and their means are over the cations. The mean bond length averages each kind of bond's median. The formation energy is from the elements' crystals and molecules, with no correction. The electrons' responses are plain r²SCAN's. The spectrum is of independent electrons on a finer mesh, with the empty bands raised by HSE06's shift. Tauc's line is fitted where α is 30,000 to 200,000 per cm, and no gap is given where it ends well below the cells' lowest transitions. The index is at 633 nm, from ε∞ in a finite field, with that spectrum's dispersion.", "check_against_measurements": {"summary": "Against measurements on dense films and bulk glasses of oxides and oxynitrides, this method's mean error, and its root-mean-square error in a change, were: density 1% low and 5% (45 cases); Young's modulus 18% low and 21% (29 cases); index 1% high and 3% (34 cases); dielectric constant κ 3% low and 37% (76 cases); Tauc gap 13% low and 23% (31 cases, and 1 with no value). Over amorphous materials of all sorts, they were 1% high and 2% for 50 bond lengths, and 1% high and 13% for 53 coordination numbers. No formation energy or thermal conductivity was compared.", "properties": {"density": {"bar": "met", "least_change_taken_as_resolved": "12%"}, "Young's modulus": {"bar": "missed, with an error in a change of 21% (23% among films), against a bar of 11% and 64% for predicting no change", "least_change_taken_as_resolved": "26%"}, "refractive index": {"bar": "missed, with an error in a change of 4.1% among films, against a bar of 3.5% and 19% for predicting no change", "least_change_taken_as_resolved": "7%"}, "dielectric constant κ": {"bar": "missed, with an error in a change of 37% (45% among films), against a bar of 15% and 90% for predicting no change", "least_change_taken_as_resolved": "57%"}, "Tauc gap": {"bar": "missed, with an error in a change of 23%, against a bar of 9% and 39% for predicting no change", "least_change_taken_as_resolved": "26%"}, "mean bond length": {"bar": "missed, with an error in a change of 2.7% among films, against a bar of 2% and 22% for predicting no change", "least_change_taken_as_resolved": "4%"}, "mean coordination number": {"bar": "missed, with an error in a change of 13% (15% among films), against a bar of 10% and 69% for predicting no change", "least_change_taken_as_resolved": "17%"}}}, "atoms_in_the_cell": {"Al": 27, "Hf": 5, "O": 61, "Y": 3, "Zr": 3}, "density_g_per_cm3": 4.736, "youngs_modulus_gpa": 139.269, "mean_coordination": 5.289, "mean_bond_length_angstrom": 1.947, "formation_energy_ev_per_atom": -3.392, "static_dielectric_constant": 11.714, "refractive_index": 1.83, "tauc_gap_ev": 5.442, "bulk_modulus_gpa": 125.624, "shear_modulus_gpa": 52.945, "electronic_dielectric_constant": 3.281, "hse06_gap_between_levels_at_gamma_ev": 5.258, "failures": [], "structure_from_the_learned_potential": {"cubic_cell_side_angstrom": 10.332, "positions_angstrom": {"Al": [[1.432, 9.562, 8.293], [10.083, 7.402, 7.783], [4.88, 7.359, 1.108], [6.844, 2.041, 7.216], [8.851, 4.334, 7.91], [2.322, 1.042, 0.609], [10.308, 8.827, 4.536], [5.356, 1.695, 9.947], [8.207, 9.447, 8.602], [7.917, 3.189, 10.298], [9.387, 8.359, 0.707], [2.695, 8.641, 3.624], [2.311, 8.484, 0.538], [1.987, 0.772, 5.595], [3.408, 5.202, 0.834], [1.784, 6.533, 5.091], [6.881, 5.183, 2.507], [7.839, 1.008, 4.591], [4.257, 4.626, 6.374], [6.752, 4.376, 5.081], [5.796, 4.872, 9.348], [4.981, 7.328, 4.731], [4.287, 3.48, 3.234], [4.786, 2.037, 5.231], [3.245, 3.426, 9.031], [1.168, 6.52, 2.07], [8.326, 6.061, 10.241]], "Hf": [[4.865, 10.328, 2.441], [9.669, 1.094, 6.849], [6.62, 6.889, 7.12], [9.222, 6.117, 5.362], [8.372, 0.757, 1.582]], "O": [[10.04, 2.946, 7.793], [4.862, 5.523, 7.953], [6.835, 1.793, 0.575], [0.591, 4.856, 1.785], [7.341, 3.37, 8.587], [5.978, 3.949, 3.408], [4.132, 0.977, 0.686], [2.372, 4.823, 9.763], [1.387, 7.67, 8.498], [7.804, 4.981, 6.466], [1.294, 0.649, 7.201], [2.928, 6.711, 1.634], [4.833, 3.392, 9.758], [4.746, 7.72, 6.582], [5.802, 8.84, 1.427], [0.657, 5.09, 4.721], [3.254, 3.436, 7.352], [6.644, 7.953, 4.914], [0.721, 7.747, 0.909], [0.929, 2.162, 5.186], [6.263, 0.923, 5.592], [2.661, 5.804, 6.513], [7.319, 4.617, 0.869], [5.512, 5.68, 5.431], [6.679, 8.69, 8.097], [5.51, 1.258, 8.28], [10.136, 5.522, 7.321], [1.273, 2.033, 1.707], [9.909, 9.398, 7.919], [9.234, 9.382, 2.278], [2.092, 2.28, 9.653], [5.854, 6.682, 2.683], [8.261, 7.055, 1.41], [2.893, 9.428, 1.991], [8.503, 9.773, 10.31], [7.126, 5.974, 8.942], [4.435, 9.136, 4.0], [3.649, 0.935, 5.872], [9.223, 10.233, 5.155], [9.319, 4.602, 9.723], [5.009, 5.761, 0.359], [6.96, 0.074, 3.102], [8.527, 7.407, 6.798], [9.188, 7.436, 9.424], [5.764, 3.272, 6.211], [1.148, 7.54, 3.501], [1.697, 9.965, 10.039], [8.011, 0.77, 7.906], [3.327, 3.935, 1.94], [9.036, 7.638, 4.077], [8.251, 2.32, 5.855], [3.794, 7.922, 10.006], [8.75, 1.898, 3.24], [3.671, 3.646, 4.876], [3.287, 7.051, 4.342], [9.337, 2.33, 0.567], [3.11, 9.22, 7.715], [8.055, 5.101, 3.914], [0.533, 7.592, 5.899], [4.6, 1.738, 3.436], [1.581, 9.758, 4.526]], "Y": [[1.309, 3.909, 6.576], [0.224, 3.108, 3.364], [5.048, 9.879, 6.938]], "Zr": [[0.676, 3.528, 0.207], [3.315, 7.228, 8.05], [7.395, 8.25, 3.054]]}}, "structure_relaxed_by_dft": {"cubic_cell_side_angstrom": 10.323, "positions_angstrom": {"Al": [[1.432, 9.553, 8.281], [10.074, 7.397, 7.784], [4.89, 7.369, 1.09], [6.831, 2.036, 7.221], [8.833, 4.341, 7.913], [2.319, 1.036, 0.607], [10.303, 8.826, 4.529], [5.352, 1.69, 9.941], [8.195, 9.42, 8.602], [7.908, 3.192, 10.299], [9.371, 8.365, 0.718], [2.702, 8.629, 3.621], [2.308, 8.463, 0.527], [1.984, 0.776, 5.594], [3.406, 5.198, 0.826], [1.781, 6.525, 5.084], [6.874, 5.19, 2.51], [7.835, 1.013, 4.59], [4.257, 4.618, 6.362], [6.753, 4.358, 5.078], [5.799, 4.865, 9.338], [4.985, 7.303, 4.699], [4.286, 3.474, 3.223], [4.78, 2.038, 5.227], [3.247, 3.411, 9.017], [1.155, 6.521, 2.067], [8.317, 6.065, 10.236]], "Hf": [[4.859, 10.318, 2.433], [9.656, 1.088, 6.859], [6.608, 6.882, 7.1], [9.215, 6.117, 5.36], [8.364, 0.766, 1.588]], "O": [[10.021, 2.944, 7.808], [4.868, 5.515, 7.939], [6.828, 1.792, 0.575], [0.592, 4.859, 1.775], [7.324, 3.368, 8.588], [5.977, 3.946, 3.402], [4.127, 0.97, 0.683], [2.379, 4.812, 9.745], [1.385, 7.662, 8.509], [7.797, 4.974, 6.458], [1.293, 0.658, 7.202], [2.909, 6.711, 1.605], [4.83, 3.389, 9.753], [4.736, 7.705, 6.557], [5.819, 8.84, 1.42], [0.656, 5.083, 4.719], [3.255, 3.431, 7.339], [6.653, 7.924, 4.931], [0.709, 7.757, 0.915], [0.923, 2.16, 5.182], [6.261, 0.924, 5.581], [2.664, 5.795, 6.503], [7.305, 4.622, 0.873], [5.508, 5.663, 5.421], [6.661, 8.669, 8.096], [5.49, 1.256, 8.27], [10.121, 5.522, 7.321], [1.268, 2.021, 1.698], [9.901, 9.399, 7.915], [9.232, 9.383, 2.29], [2.091, 2.269, 9.637], [5.834, 6.688, 2.702], [8.249, 7.05, 1.418], [2.898, 9.412, 1.987], [8.499, 9.779, 10.307], [7.132, 5.961, 8.924], [4.449, 9.11, 3.989], [3.646, 0.933, 5.863], [9.213, 10.223, 5.152], [9.304, 4.603, 9.722], [5.01, 5.763, 0.357], [6.952, 0.074, 3.106], [8.525, 7.41, 6.793], [9.163, 7.45, 9.418], [5.757, 3.265, 6.211], [1.147, 7.538, 3.502], [1.703, 9.954, 10.025], [7.99, 0.755, 7.904], [3.32, 3.93, 1.933], [9.037, 7.635, 4.075], [8.241, 2.324, 5.864], [3.802, 7.929, 9.987], [8.738, 1.906, 3.249], [3.677, 3.637, 4.865], [3.285, 7.029, 4.327], [9.324, 2.337, 0.585], [3.09, 9.195, 7.669], [8.046, 5.106, 3.913], [0.534, 7.584, 5.899], [4.603, 1.734, 3.43], [1.591, 9.745, 4.53]], "Y": [[1.304, 3.902, 6.58], [0.225, 3.112, 3.357], [5.044, 9.863, 6.915]], "Zr": [[0.674, 3.517, 0.196], [3.313, 7.215, 8.031], [7.39, 8.255, 3.073]]}}, "run_times": ["melt and quench on the learned potential PET-MAD-S 1.6 (with VASP's single points, to correct its pressure), 6 runs (99 atoms): 2,781 to 7,304 s each on 4 vCPUs (AMD EPYC, Intel Xeon).", "r²SCAN+rVV10 relaxation in VASP, 6 runs (99 atoms): 201 to 516 s each on 16 vCPUs (AMD EPYC, Intel Xeon).", "r²SCAN response to a field in VASP, 4 runs (99 atoms): 895 to 1,602 s each on 16 vCPUs (AMD EPYC).", "r²SCAN+rVV10 force constants in VASP, 4 runs (99 atoms): 398 to 537 s each on 16 vCPUs (AMD EPYC, Intel Xeon).", "r²SCAN+rVV10 elastic constants in VASP, 5 runs (99 atoms): 406 to 761 s each on 16 vCPUs (AMD EPYC).", "HSE06 levels in VASP, 4 runs (99 atoms): 118 to 314 s each on 16 vCPUs (AMD EPYC, Intel Xeon).", "r²SCAN optical spectrum in VASP, 4 runs (99 atoms): 436 to 976 s each on 16 vCPUs (AMD EPYC, Intel Xeon).", "r²SCAN+rVV10 elastic constants in VASP, with no result: 739 s on 16 vCPUs (Intel Xeon)."]}